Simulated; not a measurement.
{"formula": "LiBC2O4F2", "space_group": "Cmcm", "property": "orbital make-up of the electronic states", "method": {"name": "r²SCAN, with Löwdin's projections of the states", "program": "our DFT code", "known_error": "In our tests on 61 crystals, our DFT code and VASP agreed within 0.05 eV on a centre and 1 point on a share nine times in ten, but another choice of orbitals often changes a share by 10 to 60% of itself, and typically moves a centre by 0.1 eV, or by 0.3 for an early metal's d and 0.7 for a metal's p."}, "notes": ["Our DFT code projects the states on free atoms' orbitals, made orthogonal by Löwdin's method, and our own script averages over energy, so counts and shares are approximate.", "A shell's centre is the mean energy of the middle 80% of its filled states, over all its element's atoms, and its marks are the means around their 10% and 90% points. Its count includes its share of the bonds, so a formally empty shell has one too.", "Energies are from the valence-band top, and states are counted down to −12 eV. A shell may have gaps between its marks, so its centre is a mean and needn't be a level. Weight in a distant band can pull a mark far out, and the centre too.", "The shares of the highest filled and the lowest empty state are means over any states that are degenerate with them. Those within 0.3 eV can differ, since a flatter band nearby can outweigh that state.", "The rest of the states lies in shells that aren't named, such as most elements' outer s, or in no orbital, as between the atoms. Most metals' empty p shells aren't projected on, so their neighbours' counts and shares take in part of that weight.", "The remaining notes are on the crystal's structure and ground state.", "The gap in r²SCAN is typically 20 to 30% too narrow, by our tests."], "caution": "Some of these results are doubtful; see the notes after them.", "structure": {"cell": {"a": 6.287, "b": 11.427, "c": 6.286}, "sites": [["Li", "4c", 0, 0.0303, 0.25], ["B", "4c", 0, 0.5988, 0.25], ["C", "8f", 0, 0.2117, 0.6286], ["O", "8f", 0, 0.1224, 0.5241], ["O", "8f", 0, 0.3191, 0.5613], ["F", "8g", 0.1803, 0.5309, 0.25]], "relaxed_in": "r²SCAN", "starting_structure": "a calculated one from the Materials Project"}, "values": {"filled_shells": {"B 2p": {"electrons_per_atom": 0.9, "centre_eV": -6.58, "lower_mark_eV": -8.4, "upper_mark_eV": -3.4}, "C 2p": {"electrons_per_atom": 1.9, "centre_eV": -6.23, "lower_mark_eV": -10.7, "upper_mark_eV": -2.5}, "O 2p": {"electrons_per_atom": 4.7, "centre_eV": -3.36, "lower_mark_eV": -7.9, "upper_mark_eV": -0.6}, "F 2p": {"electrons_per_atom": 5.5, "centre_eV": -3.85, "lower_mark_eV": -6.7, "upper_mark_eV": -2.2}}, "shares_within_0.3_eV_of_the_valence_band_top_percent": {"O 2p": 82, "C 2p": 8, "F 2p": 1, "the rest": 8}, "shares_within_0.3_eV_of_the_conduction_band_bottom_percent": {"O 2p": 48, "C 2p": 47, "F 2p": 1, "B 2p": 1, "the rest": 3}, "shares_of_the_highest_filled_state_percent": {"O 2p": 84, "C 2p": 8, "F 2p": 1, "the rest": 7}, "shares_of_the_lowest_empty_state_percent": {"O 2p": 47, "C 2p": 47, "B 2p": 1, "F 2p": 1, "the rest": 5}}, "ground_state": {"method": "r²SCAN", "program": "our DFT code", "energy_above_hull_meV_per_atom": 82, "magnetic_order": "none"}, "notes_on_the_results": {"notes": ["What a shell has below the lowest energy that is counted, as in the 2s bands of N, O and F, is left out, so its count can be short. That limit may run through a band here, so the marks and centres of C 2p may depend on it."]}, "run_times": {"this_property": ["Our DFT code, r²SCAN single point with density of states (20 atoms, 100 k-points, 900-point k-mesh for the density of states): 17 s on 16 vCPUs (AMD EPYC)."]}}